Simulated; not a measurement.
{"formula": "DyNbO4", "space_group": "I4_1/a", "property": "point defect", "of": {"defect": "Cl on O's site"}, "method": {"name": "HSE06 supercell at one k-point, with the atoms held where r²SCAN left them after a search in PBEsol, and corrected for its size", "program": "VASP 6.6.1, with our DFT code for the band gap and the permittivities, and pydefect 0.10.1 for the correction"}, "notes": ["Charges from +1 to −1 were calculated, in a supercell of 60 atoms whose images lie 9.9 Å apart. There, at one mean-value k-point, away from Γ, VASP relaxed ten defect structures with PBEsol, and then, with r²SCAN, the best at each charge that the defect held. A relaxation stops, often at its first step in the second functional, once it is predicted to gain under 4 meV more in the first or 8 meV in the second, and that gain is counted. One that runs out of steps may have up to 50 meV left. The size correction (after Kumagai and Oba) uses a static permittivity of 14 to 21 by axis.", "Only the nearest neighbours are listed, so longer bonds may be left out.", "In such a compound of Nb, HSE06's gap may be too wide as well as too narrow, and the levels' depths err with it.", "The remaining notes are on the crystal's structure and ground state.", "Dy is calculated as trivalent, with its 4f electrons held in the core, so their moment and levels are left out. Its PAW file is pslibrary's, regenerated with an added f projector that was set by agreement with VASP.", "The gap in r²SCAN is usually too narrow, but the 4f levels that are left out, above all Pr's and Tb's, can really lie inside a wide gap, and make the real one narrower still."], "caution": "Some of these results are doubtful; see the notes after them.", "values": {"host_band_gap_eV": 5.46, "stable_charges": [1, 0, -1], "transition_levels": [{"charges": "+1/0", "above_valence_band_eV": 3.97, "below_conduction_band_eV": 1.49}, {"charges": "0/-1", "above_valence_band_eV": 4.29, "below_conduction_band_eV": 1.17}]}, "structure": {"origin_choice": 2, "cell": {"a": 5.191, "c": 10.965}, "sites": [["Dy", "4a", 0, 0.25, 0.125], ["Nb", "4b", 0, 0.25, 0.625], ["O", "16f", 0.1778, 0.0003, 0.2852]], "relaxed_in": "r²SCAN", "starting_structure": "a calculated one from the Materials Project"}, "ground_state": {"method": "r²SCAN", "program": "our DFT code", "energy_above_hull_meV_per_atom": 0, "magnetic_order_without_4f_moments": "none"}, "notes_on_the_results": {"notes": ["VASP then ran HSE06 on four of the defect's structures and on the perfect cell, with the atoms held. Those are the states that were stable in r²SCAN or might become so, and the hybrid hasn't tested any other charge. The valence-band top is the perfect cell's highest level, moved by r²SCAN's step from its k-point to the true top, and the gap of 5.5 eV is HSE06's by our DFT code. The 4f electrons of Dy are held in the core, so any band edge, level or trapping that they would bring is left out.", "As the Fermi level rises through the gap, the defect's charge goes from +1 to 0, then −1. (+1/0) lies 3.97 eV above the valence-band top and 1.49 eV below the conduction-band bottom. (0/−1) lies 4.29 eV above the valence-band top and 1.17 eV below the conduction-band bottom.", "Counting from the valence-band top, the study from r²SCAN's energies, in the same gap, has (+1/0) at 3.87 eV; (0/−1) unsettled at 4.41 eV. That study's energy at a charge of 0 isn't plain r²SCAN's, whose self-interaction tends to spread a carrier. The trapped electron's energy is taken from its orbital, as calculated in the same structure without that carrier.", "At a charge of +1, it has 2 Nb at 2.41 to 2.86 Å, 2 Dy at 2.61 Å and 6 O at 2.73 to 2.89 Å, where O had 2 Nb at 1.87 to 2.75 Å, 2 Dy at 2.33 to 2.37 Å and 6 O at 2.71 to 2.81 Å. At a charge of 0, with one unpaired electron and 85% of the atoms' spin on one Nb, it has 2 Nb at 2.39 to 2.86 Å, 2 Dy at 2.59 Å and 6 O at 2.75 to 2.89 Å, where O had 2 Nb at 1.87 to 2.75 Å, 2 Dy at 2.33 to 2.37 Å and 6 O at 2.71 to 2.81 Å. At a charge of −1, it has 2 Nb at 2.50 to 2.82 Å, 2 Dy at 2.64 to 2.69 Å and 8 O at 2.77 to 3.05 Å, where O had 2 Nb at 1.87 to 2.75 Å, 2 Dy at 2.33 to 2.37 Å and 8 O at 2.71 to 2.99 Å, and lies 0.3 Å off the site, and one Nb atom has moved 0.9 Å away from the defect's site.", "With self-interaction taken out, the study in r²SCAN traps an electron 1.59 eV from the conduction-band bottom, at a charge of 0. Methods can differ by half an eV or more on such a carrier, even on one structure.", "Another form of this crystal is 3 meV per atom lower, so this one may be unstable to a distortion that this supercell can't hold."], "on_the_method": {"known_error": "Twenty donors' levels were 0.13 eV from measured ones on average, but the eight deeper than 0.1 eV were 0.3 off and the worst 1.2."}}, "run_times": {"this_property": ["Our DFT code, r²SCAN single point (12 atoms, 75 k-points): 5 s on 4 vCPUs (Intel Xeon).", "Our DFT code, HSE06 single point with band energies (12 atoms, 32 k-points, bands at 3 k-points): 28 s on 16 vCPUs (AMD EPYC).", "Our DFT code, r²SCAN single point with band energies (12 atoms, 128 k-points, bands at 4 k-points): 5 s on 4 vCPUs (Intel Xeon).", "Our DFT code, r²SCAN DFPT Γ-point phonons, permittivity and Born charges with their ground state (12 atoms, 75 k-points): 5.8 min on 4 vCPUs (Intel Xeon 6975P-C).", "pydefect, finite-size charge corrections, 15 runs: 2 to 3 s each on 4 vCPUs (AMD EPYC), summing to 32 s.", "Its runs, timed or not, include those on the perfect crystal, and the semilocal search for the defect's structures."]}}